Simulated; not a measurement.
{"formula": "Cs2YbMgAs2", "space_group": "P-4m2", "property": "orbital make-up of the electronic states", "method": {"name": "r²SCAN+rVV10, with Löwdin's projections of the states", "program": "our DFT code", "known_error": "In our tests on 61 crystals, our DFT code and VASP agreed within 0.05 eV on a centre and 1 point on a share nine times in ten, but another choice of orbitals often changes a share by 10 to 60% of itself, and typically moves a centre by 0.1 eV, or by 0.3 for an early metal's d and 0.7 for a metal's p."}, "notes": ["Our DFT code projects the states on free atoms' orbitals, made orthogonal by Löwdin's method, and our own script averages over energy, so counts and shares are approximate.", "A shell's centre is the mean energy of the middle 80% of its filled states, over all its element's atoms, and its marks are the means around their 10% and 90% points. Its count includes its share of the bonds, so a formally empty shell has one too.", "Energies are from the valence-band top, and states are counted down to −12 eV, or −17 for Cs 5p, Yb 5d, As 4s and As 4p. A shell may have gaps between its marks, so its centre is a mean and needn't be a level. Weight in a distant band can pull a mark far out, and the centre too.", "The shares of the highest filled and the lowest empty state are means over any states that are degenerate with them. Those within 0.3 eV can differ, since a flatter band nearby can outweigh that state.", "The rest of the states lies in shells that aren't named, such as most elements' outer s, or in no orbital, as between the atoms. At the lowest empty state it is so large that the named shells are a poor description. Most metals' empty p shells aren't projected on, so their neighbours' counts and shares take in part of that weight.", "The empty d shell of Cs isn't projected on, so the other atoms' shares take in part of that weight.", "The d shell of Yb is wide enough to take in part of the neighbours' states, so its weight in the filled states can be too high.", "These states are calculated without spin–orbit coupling, which would split Cs 5p and Yb 4f, and could mix or swap the make-up of the band edges.", "The remaining notes are on the crystal's structure and ground state.", "r²SCAN binds trivalent Yb too weakly, by about 0.6 eV for each Yb atom beyond its usual error, and divalent YbCl₂ by 0.4, in our tests against measurement.", "r²SCAN puts ytterbium's filled 4f states too high, so the real gap may be much wider than r²SCAN's."], "structure": {"cell": {"a": 4.831, "c": 8.41}, "sites": [["Cs", "2g", 0, 0.5, 0.3674], ["Yb", "1a", 0, 0, 0], ["Mg", "1b", 0.5, 0.5, 0], ["As", "2g", 0, 0.5, 0.8248]], "relaxed_in": "r²SCAN+rVV10", "starting_structure": "a calculated one from the Open Quantum Materials Database"}, "values": {"filled_shells": {"Cs 5p": {"electrons_per_atom": 5.9, "centre_eV": -10.88, "lower_mark_eV": -11.5, "upper_mark_eV": -10.4}, "Yb 5d": {"electrons_per_atom": 1.9, "centre_eV": null, "lower_mark_eV": null, "upper_mark_eV": -2.1}, "Yb 4f": {"electrons_per_atom": 13.8, "centre_eV": -0.06, "lower_mark_eV": -0.1, "upper_mark_eV": 0.0}, "As 4s": {"electrons_per_atom": 1.6, "centre_eV": -10.75, "lower_mark_eV": -11.6, "upper_mark_eV": -9.6}, "As 4p": {"electrons_per_atom": 4.4, "centre_eV": -2.62, "lower_mark_eV": -3.9, "upper_mark_eV": -2.0}}, "shares_within_0.3_eV_of_the_valence_band_top_percent": {"Yb 4f": 98, "As 4p": 1, "the rest": 1}, "shares_within_0.3_eV_of_the_conduction_band_bottom_percent": {"Yb 4f": 58, "Yb 5d": 4, "As 4p": 3, "the rest": 34}, "shares_of_the_highest_filled_state_percent": {"Yb 4f": 97, "As 4p": 2, "Yb 5d": 1}, "shares_of_the_lowest_empty_state_percent": {"Yb 4f": 24, "Yb 5d": 9, "As 4p": 2, "the rest": 65}}, "ground_state": {"method": "r²SCAN+rVV10", "program": "our DFT code", "energy_above_hull_meV_per_atom": 0, "magnetic_order": "none"}, "notes_on_the_results": {"notes": ["Part of Yb 5d lies far down, among the s bands, which pull its lower mark down to −11.0 eV, and can pull its centre too, which comes out at −4.43 eV, so neither is given as a value.", "The highest energy at which Cs 5p holds most of the states is −10.21 eV, with no empty range between that and the next filled states.", "The remaining notes are on the crystal's structure and ground state.", "Spin–orbit coupling takes the ground state's density of states at the Fermi level from 0.00 to 5.84 per eV per atom."]}, "run_times": {"this_property": ["Our DFT code, r²SCAN+rVV10 single point with density of states (6 atoms, 320 k-points, 1,008-point k-mesh for the density of states): 13 s on 16 vCPUs (AMD EPYC)."]}}